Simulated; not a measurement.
{"formula": "Mn3SeI7", "space_group": "P3m1", "property": "magnetic ground state among collinear orders", "method": {"name": "r²SCAN+U+rVV10 (U = 1.7 eV on Mn)", "program": "dft", "known_error": "On oxides and halides with a U in our tests, it told rightly whether a magnet has a net moment or is an antiferromagnet in 158 of 184, missed measured ordered moments by 0.3 μB on average, and gave an order to 10 of 11 that really have none. Its competing phases and elements may have used any of our builds. Put on one zero, their energies agreed within 0.13 meV per atom in nine of ten, but about one magnetic run in fifty ended in another state."}, "notes": ["The moments are spins alone, and a site's is that within a sphere whose radius is about 0.4 of its atom's shortest bond.", "A label such as I1 counts that element's sites, in the structure's order.", "The values with spin–orbit coupling rest on a further run, with no atom moved and the spins started along c. All the others leave it out.", "The polarisation is averaged over about 0.1 eV."], "caution": "Some of these results are doubtful; see the notes after them.", "structure": {"cell": {"a": 8.029, "c": 6.319}, "sites": [["Mn", "3d", 0.1599, 0.8401, 0], ["Se", "1a", 0, 0, 0.2046], ["I", "1b", "1/3", "2/3", 0.7539], ["I", "3d", 0.5013, 0.4987, 0.2497], ["I", "3d", 0.8353, 0.1647, 0.7293]], "relaxed_in": "r²SCAN+U+rVV10 (U = 1.7 eV on Mn)", "starting_structure": "a calculated one, made by putting other elements into a structure from the Materials Project or the Crystallography Open Database and relaxing it with the learned potential PET-OMat"}, "values": {"magnetic_order": "ferromagnetic", "kind_of_order_is_decided_in_this_method": true, "net_moment_μB_per_formula_unit": 12.0, "magnetisation_T": 0.4, "site_moments_μB": {"Mn": 4.27, "Se": -0.39, "I1": -0.08, "I2": -0.12, "I3": -0.14}, "spin_polarisation_at_fermi_level_percent": 100, "whole_band_gap_of_the_insulating_spin_eV": 2.49, "with_spin_orbit": {"sizes_of_spin_moments_μB": {"Mn": 4.28, "Se": 0.35}, "net_spin_moment_μB_per_formula_unit": 12.29}, "without_it_on_the_same_k_points": {"sizes_of_spin_moments_μB": {"Mn": 4.27, "Se": 0.39}, "net_spin_moment_μB_per_formula_unit": 12.0}, "list_of_orders": [{"order": "parallel spins", "energy_meV_per_magnetic_atom": 0}, {"order": "spins opposed in none of the Mn–Mn pairs at 3.85 Å, none at 4.18 Å and half at 6.32 Å", "energy_meV_per_magnetic_atom": 41}, {"order": "spins opposed in none of the Mn–Mn pairs at 3.85 Å, 2/3 at 4.18 Å and all at 6.32 Å", "energy_meV_per_magnetic_atom": 55}, {"order": "spins opposed in none of the Mn–Mn pairs at 3.85 Å, 2/3 at 4.18 Å and none at 6.32 Å", "energy_meV_per_magnetic_atom": 70}]}, "ground_state": {"method": "r²SCAN+U+rVV10", "program": "dft", "energy_above_hull_meV_per_atom": 158}, "notes_on_the_results": {"notes": ["By their coarse meshes of k-points, the list's energies can be several meV off.", "This is the lowest state found from 14 collinear starts. The list's distances and energies, per Mn, are from rougher runs with fewer k-points, on the structure relaxed from parallel spins. With the two compared states relaxed and with the full k-points, the best other state (spins opposed in none of the pairs at 3.85 Å, 2/3 at 4.18 Å and all at 6.32 Å) lies 43 meV per Mn higher. The list leaves out further states, from +74 up.", "The electrons with a U may settle in several states, and this is the lowest that a search found in this cell.", "It is a half-metal, with its gap in the minority spin.", "The crystal comes out as a metal with its U, which suits insulators: a U favours moments, and an order of charges or orbitals that would open a gap can be missed."]}}